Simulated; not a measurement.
{"formula": "Fe6GeSi", "space_group": "P4/mmm", "property": "magnetic ground state among collinear orders", "method": {"name": "r²SCAN", "program": "dft", "known_error": "On metals of V to Ni other than oxides and halides in our tests, it told rightly whether a magnet has a net moment or is an antiferromagnet in 82 of 96, made strong magnets' net moments 14% too large on average, and gave moments to 13 of 22 that have no magnetic order. Its competing phases and elements may have used one too. Put on one zero, their energies agreed within 0.13 meV per atom in nine of ten, but about one magnetic run in fifty ended in another state."}, "notes": ["The moments are spins alone, and a site's is that within a sphere whose radius is about 0.4 of its atom's shortest bond.", "A label such as Fe1 counts that element's sites, in the structure's order.", "The polarisation is averaged over about 0.1 eV.", "Moments that are too large can reverse the polarisation's sign, as they do in iron.", "r²SCAN puts the magnetic metals Cr, Fe and Co too low in energy beside many of their compounds, so one that has been made can seem unstable, most of all where that element is among its competing phases.", "In our tests r²SCAN made most magnetic metals' net moments too large, a few by over half. A weak moment can be several times too large, and even a large one may not be real."], "caution": "Some of these results are doubtful; see the notes after them.", "structure": {"cell": {"a": 3.635, "c": 7.249}, "sites": [["Fe", "1a", 0, 0, 0], ["Fe", "1b", 0, 0, 0.5], ["Fe", "4i", 0, 0.5, 0.255], ["Ge", "1c", 0.5, 0.5, 0], ["Si", "1d", 0.5, 0.5, 0.5]], "relaxed_in": "r²SCAN", "starting_structure": "a guess, made by putting other elements into another crystal's structure, and relaxing or resizing it with learned potentials"}, "values": {"magnetic_order": "ferromagnetic", "kind_of_order_is_decided_in_this_method": true, "net_moment_μB_per_formula_unit": 15.43, "magnetisation_T": 1.88, "site_moments_μB": {"Fe1": 2.73, "Fe2": 2.68, "Fe3": 2.7, "Ge": -0.13, "Si": -0.16}, "spin_polarisation_at_fermi_level_percent": 7, "list_of_orders": [{"order": "parallel spins", "energy_meV_per_magnetic_atom": 0}, {"order": "spins opposed in none of the Fe2–Fe3 pairs at 2.54 Å, none of the Fe3–Fe3 pairs at 2.57 Å and half of the Fe1–Fe3 pairs at 2.59 Å", "energy_meV_per_magnetic_atom": 75}, {"order": "spins opposed in none of the Fe2–Fe3 pairs at 2.54 Å, none of the Fe3–Fe3 pairs at 2.57 Å and all of the Fe1–Fe3 pairs at 2.59 Å", "energy_meV_per_magnetic_atom": 141}, {"order": "spins opposed in all of the Fe2–Fe3 pairs at 2.54 Å, none of the Fe3–Fe3 pairs at 2.57 Å and none of the Fe1–Fe3 pairs at 2.59 Å", "energy_meV_per_magnetic_atom": 152}]}, "ground_state": {"method": "r²SCAN", "program": "dft", "energy_above_hull_meV_per_atom": 8}, "notes_on_the_results": {"notes": ["By their coarse meshes of k-points, the list's energies can be several meV off.", "This is the lowest state found from 17 collinear starts. The list's distances and energies, per Fe, are from rougher runs with fewer k-points, on the structure relaxed from parallel spins. With the two compared states relaxed and with the full k-points, the best other state of short period lies 123 meV per Fe higher. An order that turns over less often, as with two layers up and two down, lies closer to parallel spins, at +72 meV per Fe with the full k-points, but isn't counted as the best other state. The list leaves out further states, from +164 up."]}}